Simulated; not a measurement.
{"formula": "CaSnO3", "space_group": "R-3", "property": "dielectric response", "method": {"name": "r²SCAN perturbation theory, at 0 K", "program": "dft", "known_error": "In our tests against measurements, in r²SCAN, electronic permittivities of main-group and closed-shell compounds were typically 4% too high (65 crystals), and static ones under 20 were 4% off (85, mostly measured at room temperature)."}, "notes": ["The indices and the reflectance, at normal incidence, hold well below the gap and above the vibrations, and the polarisability is by Clausius and Mossotti's relation. A single permittivity is a mean over directions, and the single index and the reflectance follow from the mean electronic permittivity. The principal indices are listed lowest first, and the birefringence is their spread.", "Tensors have x along a and y in the plane of a and b, and a Born tensor is that of the atom at its site's listed position, with a row for each direction of the field.", "The listed frequencies are harmonic, at Γ and transverse, with each degenerate set given once. Stability away from Γ wasn't calculated.", "The values leave out spin–orbit coupling.", "The remaining notes are on the crystal's structure and ground state.", "A real form can lie above another if it is made at high pressure or temperature. DFT can also misrank two forms, as r²SCAN puts rutile above anatase, and hcp Co above bcc.", "The gap in r²SCAN is typically 20 to 30% too narrow, by our tests."], "structure": {"cell": {"a": 5.502, "c": 15.302}, "sites": [["Ca", "6c", 0, 0, 0.1376], ["Sn", "6c", 0, 0, 0.3456], ["O", "18f", 0.0196, 0.3885, 0.924]], "relaxed_in": "r²SCAN", "starting_structure": "a measured one from the Crystallography Open Database"}, "values": {"static_permittivity": 10.1, "electronic_permittivity": 3.58, "ionic_permittivity": 6.56, "refractive_index": 1.89, "principal_refractive_indices": [1.836, 1.92, 1.92], "birefringence": 0.084, "reflectance_below_the_gap": 0.095, "electronic_polarisability_Å3_per_formula_unit": 7.38, "static_permittivity_tensor": [[10.1, 0, 0], [0, 10.1, 0], [0, 0, 10.1]], "electronic_permittivity_tensor": [[3.69, 0, 0], [0, 3.69, 0], [0, 0, 3.37]], "born_charges_e": [{"site": "Ca", "mean": 2.48, "tensor": [[2.4, 0.05, 0], [-0.05, 2.4, 0], [0, 0, 2.64]]}, {"site": "Sn", "mean": 3.82, "tensor": [[4.14, -0.02, 0], [0.02, 4.14, 0], [0, 0, 3.18]]}, {"site": "O", "mean": -2.1, "tensor": [[-2.28, -0.28, 0.26], [-0.26, -2.08, -0.2], [0.34, -0.26, -1.94]]}], "infrared_active_frequencies_cm-1": [209, 229, 305, 336, 440, 459, 506, 598], "permittivity_that_each_adds": [0.29, 1.48, 2.2, 0.0, 1.42, 0.76, 0.39, 0.02], "other_optical_frequencies_cm-1": [158, 223, 235, 242, 290, 324, 418, 533, 593, 624], "highest_polar_longitudinal_frequency_cm-1": 650}, "measured": ["Measured on CaSnO3 (perovskite, Pnma): static permittivity 14 (ceramic, 293 K, at 1 MHz).", "Measured on CaSnO3 (Pnma): static permittivity 14 (ceramic)."], "ground_state": {"method": "r²SCAN", "program": "dft", "energy_above_hull_meV_per_atom": 13, "magnetic_order": "none"}, "notes_on_the_results": {"notes": ["Of the 6.56 that the ions add to the mean permittivity, 2.20 comes from the vibration at 305 cm⁻¹ (kinetic energy 89% O), 1.48 from that at 229 cm⁻¹ (57% Ca and 40% O) and 1.42 from that at 440 cm⁻¹ (91% O). The lowest vibration that adds 0.1 or more is at 209 cm⁻¹ (74% Ca and 24% Sn), and adds 0.29. The polar vibrations' mean frequency, weighted by what each adds and taken over inverse squares, is 304 cm⁻¹.", "The lowest optical vibration's kinetic energy is 87% Sn, and the highest one's 100% O.", "The structure's symmetry forbids piezoelectricity.", "The remaining notes are on the crystal's structure and ground state.", "The crystal lies 13 meV per atom above another structure of this formula, a measured one (COD 9015404) in space group Pnma."]}, "run_times": {"this_property": ["r²SCAN DFPT Γ-point phonons, permittivity and Born charges with their ground state (10 atoms, 4×4×4 k-mesh, 4×4×4 k-mesh for the field's response in a reduced basis): 3.0 min on 16 vCPUs (AMD EPYC)."]}}